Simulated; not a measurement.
{"formula": "Pd4AuSb", "space_group": "C2/m", "property": "orbital make-up of the electronic states", "method": {"name": "r²SCAN, with Löwdin's projections of the states", "program": "our DFT code", "known_error": "In our tests on 61 crystals, our DFT code and VASP agreed within 0.05 eV on a centre and 1 point on a share nine times in ten, but another choice of orbitals often changes a share by 10 to 60% of itself, and typically moves a centre by 0.1 eV, or by 0.3 for an early metal's d and 0.7 for a metal's p."}, "notes": ["Our DFT code projects the states on free atoms' orbitals, made orthogonal by Löwdin's method, and our own script averages over energy, so counts and shares are approximate.", "A shell's centre is the mean energy of the middle 80% of its filled states, over all its element's atoms, and its marks are the means around their 10% and 90% points. Its count includes its share of the bonds, so a formally empty shell has one too.", "Energies are from the Fermi level, and states are counted down to −12 eV, or −17 for Sb 5s and Sb 5p. A shell may have gaps between its marks, so its centre is a mean and needn't be a level. Weight in a distant band can pull a mark far out, and the centre too.", "Densities of states are of both spins, and are converged to about 5%, except beside narrow peaks and in dips. Those at the Fermi level are averaged over about 0.1 eV, so beside a steep edge they take in its tail.", "The rest of the states lies in shells that aren't named, such as most elements' outer s, or in no orbital, as between the atoms. Most metals' empty p shells aren't projected on, so their neighbours' counts and shares take in part of that weight.", "These states are calculated without spin–orbit coupling, which would split Au 5d and Sb 5p."], "structure": {"cell": {"a": 4.875, "b": 8.569, "c": 4.842, "beta": 105.47}, "sites": [["Pd", "4g", 0, 0.3353, 0], ["Pd", "4h", 0, 0.1652, 0.5], ["Au", "2a", 0, 0, 0], ["Sb", "2d", 0, 0.5, 0.5]], "relaxed_in": "r²SCAN", "starting_structure": "a calculated one from the Alexandria database"}, "values": {"filled_shells": {"Pd 4d": {"electrons_per_atom": 9.4, "centre_eV": -2.66, "lower_mark_eV": -5.0, "upper_mark_eV": -0.9}, "Au 5d": {"electrons_per_atom": 9.7, "centre_eV": -4.47, "lower_mark_eV": -5.8, "upper_mark_eV": -1.9}, "Sb 5s": {"electrons_per_atom": 1.6, "centre_eV": -10.19, "lower_mark_eV": -11.3, "upper_mark_eV": -2.4}, "Sb 5p": {"electrons_per_atom": 3.2, "centre_eV": -4.74, "lower_mark_eV": -6.7, "upper_mark_eV": -1.1}}, "states_at_the_fermi_level_per_eV_per_atom": 0.45, "mean_states_per_eV_per_atom_in_ranges_from_the_fermi_level": {"−1.5 to 0 eV": 1.18, "−0.3 to 0 eV": 0.44, "0 to 0.3 eV": 0.48, "0 to 1.5 eV": 0.36}, "shares_at_the_fermi_level_percent": {"Pd 4d": 53, "Sb 5p": 19, "Au 5d": 5, "Sb 5s": 5, "the rest": 17}, "states_at_the_fermi_level_per_eV_per_atom_of_its_element": {"Pd 4d": 0.36, "Au 5d": 0.15, "Sb 5s": 0.13, "Sb 5p": 0.5}}, "ground_state": {"method": "r²SCAN", "program": "our DFT code", "energy_above_hull_meV_per_atom": 50, "magnetic_order": "none"}, "notes_on_the_results": {"notes": ["Within 1.5 eV of the Fermi level the density of states, per eV and atom and averaged over about 0.1 eV, is highest (1.87) at −0.95 eV. Within 1.5 eV of the Fermi level it is lowest (0.30) at +1.30 eV."]}, "run_times": {"this_property": ["Our DFT code, r²SCAN single point with density of states (6 atoms, 648 k-points, 3,584-point k-mesh for the density of states): 29 s on 16 vCPUs (AMD EPYC)."]}}